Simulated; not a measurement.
{"formula": "Ag2InAlTe4", "space_group": "I-4", "property": "point defect", "of": {"defect": "Sn on In's site"}, "method": {"name": "HSE06 supercell at one k-point, with the atoms held where r²SCAN+rVV10 left them after a search in PBEsol, and corrected for its size", "program": "VASP 6.6.1, with our DFT code for the band gap and the permittivities, and pydefect 0.10.1 for the correction", "known_error": "Twenty donors' levels were 0.13 eV from measured ones on average, but the eight deeper than 0.1 eV were 0.3 off and the worst 1.2."}, "notes": ["Charges from +1 to −1 were calculated, in a supercell of 48 atoms whose images lie 11.9 Å apart. There, at one mean-value k-point, away from Γ, VASP relaxed nine defect structures with PBEsol, and then, with r²SCAN+rVV10, the best at each charge that the defect held. A relaxation stops, often at its first step in the second functional, once it is predicted to gain under 4 meV more in the first or 8 meV in the second, and that gain is counted. One that runs out of steps may have up to 50 meV left. The size correction (after Kumagai and Oba) uses a static permittivity of 10.6 to 10.9 by axis.", "Only the nearest neighbours are listed, so longer bonds may be left out.", "The remaining notes are on the crystal's structure and ground state.", "r²SCAN+rVV10 puts Cu's and Ag's filled d levels too high, so such a compound's gap is typically 0.6 to 1.1 eV too narrow, and can close.", "With spin–orbit coupling a gap in r²SCAN+rVV10 is usually too narrow, so it needn't be nearer the real one than the gap without."], "structure": {"cell": {"a": 6.407, "c": 12.401}, "sites": [["Ag", "2a", 0, 0, 0], ["Ag", "2c", 0, 0.5, 0.25], ["In", "2b", 0, 0, 0.5], ["Al", "2d", 0, 0.5, 0.75], ["Te", "8g", 0.2374, 0.2584, 0.8693]], "relaxed_in": "r²SCAN+rVV10", "starting_structure": "a calculated one, made by putting other elements into a structure from the Materials Project or the Crystallography Open Database and relaxing it with the learned potential PET-OMat"}, "values": {"host_band_gap_eV": 1.52, "stable_charges": [1, 0, -1], "transition_levels": [{"charges": "+1/0", "above_valence_band_eV": 0.97, "below_conduction_band_eV": 0.56}, {"charges": "0/-1", "above_valence_band_eV": 1.29, "below_conduction_band_eV": 0.23}]}, "ground_state": {"method": "r²SCAN+rVV10", "program": "our DFT code", "energy_above_hull_meV_per_atom": 0, "magnetic_order": "none"}, "notes_on_the_results": {"notes": ["VASP then ran HSE06 on three of the defect's structures and on the perfect cell, with the atoms held. Those are the states that were stable in r²SCAN or might become so, and the hybrid hasn't tested any other charge. The valence-band top is the perfect cell's highest level, moved by r²SCAN's step from its k-point to the true top, and the gap of 1.5 eV is HSE06's by our DFT code. These values leave out spin–orbit coupling, which narrows the ground state's gap by 0.18 eV.", "As the Fermi level rises through the gap, the defect's charge goes from +1 to 0, then −1. (+1/0) lies 0.97 eV above the valence-band top and 0.56 eV below the conduction-band bottom. (0/−1) lies 1.29 eV above the valence-band top and 0.23 eV below the conduction-band bottom.", "Counting from the valence-band top, the study from r²SCAN+rVV10's energies, in the same gap, has (+1/0) at 0.90 eV; (0/−1) at 1.27 eV.", "At a charge of +1, it has 4 Te at 2.81 Å, where In had 4 Te at 2.80 Å. At a charge of 0, with one unpaired electron and 83% of the atoms' spin on one Sn and four Te, it has 4 Te at 2.91 Å, where In had 4 Te at 2.80 Å. At a charge of −1, it has 4 Te at 3.01 to 3.06 Å, where In had 4 Te at 2.80 Å."]}, "run_times": {"this_property": ["Our DFT code, r²SCAN single point, 2 runs (8 atoms): 15 s (36 k-points) and 30 s (144 k-points) on 4 vCPUs (Intel Xeon).", "Our DFT code, r²SCAN single point with band energies, 3 runs (8 atoms): from 8 s (36 k-points, bands at 3 k-points) to 37 s (36 k-points, bands at 49 k-points) on 4 vCPUs, summing to 64 s.", "Our DFT code, HSE06 single point with band energies (8 atoms, 75 k-points, bands at 3 k-points): 99 s on 16 vCPUs (AMD EPYC).", "Our DFT code, r²SCAN DFPT Γ-point phonons, permittivity and Born charges with their ground state (8 atoms, 5×5×5 k-mesh, 7×7×7 k-mesh for the density and further k-points of its own for the field's response): 2.3 min on 16 vCPUs (AMD EPYC).", "pydefect, finite-size charge corrections, 17 runs: 2 to 4 s each on 4 vCPUs (AMD EPYC), summing to 43 s.", "Its runs, timed or not, include those on the perfect crystal, and the semilocal search for the defect's structures."]}}